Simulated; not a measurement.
{"molecule": "Bi(SH)", "what": "The cross section and rate for the ionisation of (sulfanyl)bismuth by electrons, with its polarisability, in the gas", "formula": "HBiS", "ligands": {"SH": "sulfanyl"}, "about": "Each species is calculated as one molecule in vacuum, in its lowest form found. Molecules are chosen to fill series, and some have never been made.", "series": ["The ions of M(SH), in the gas", "The ions of BiX, in the gas", "The ions of Bi(SH)ₙ, in the gas"], "method": {"structure": "The lowest form found of the neutral, a triplet, from starts that the learned potential OrbMol-v2 proposed. It was relaxed in ωB97X-D3(BJ), in PySCF.", "cross_section": "The binary-encounter-Bethe (BEB) model of Kim and Rudd (Phys. Rev. A 50, 3954), a formula with no fitted constant, on the binding and kinetic energies of Hartree–Fock orbitals from PySCF 2.15.1. Those are in def2-TZVP. The level with the largest share (92%) of the orbital that ωB97X-D3(BJ)'s ion lacks is moved to ωB97M-V's vertical ionisation energy, as is any that lies above that, and the others keep Hartree–Fock's energies, which are often too deep. The rates depend strongly on those levels, so they're rougher than the peak. It's the total over all the ions that a collision gives, but leaves out excitation followed by autoionisation. Orbitals of like energies are listed together. Atoms beyond Ne have that basis uncontracted, and SBKJC core potentials, after Huo and Kim (Chem. Phys. Lett. 319, 576). Ionisation from those cores is left out.", "on_G₀W₀'s_levels": "The same sum, on ωB97X-D3(BJ)'s orbitals in that basis, with their binding energies from PySCF's G₀W₀ (density-fitted, by analytic continuation), and with no level moved. Each estimates a band of the photoelectron spectrum, without spin–orbit coupling, though beyond about 20 eV a real band often breaks up into satellites. Levels that DFT puts deeper than 40 eV only keep DFT's energies, and are marked so. A level's make-up is Löwdin's, in the free atoms' orbitals. Each spin has levels of its own, which only roughly stand for the ion's multiplets.", "dipole_and_polarisability": "ωB97M-V without its VV10 term, in PySCF, with all electrons in x2c-TZVPPall and diffuse functions. The polarisability is the electronic part alone, from the dipole in small static fields."}, "checks_against_measurements": ["On 13 measured peak cross sections of main-group molecules (etchants, CO2 and halides of Si, Ga, Ge and Sn), BEB on Hartree–Fock's levels is off by a mean of 1.54 Å² (20.6%), and it misses the limits that were set beforehand (20% in values, 50% in their differences, and 85% of those with the right sign). Its mean signed error is -9.8%, and its largest is 3.71 Å². Its differences between related molecules are 38% off, and 10 of the 11 that are clearly not zero have the right sign. On those 13, BEB on G₀W₀'s levels is off by 22.7%, and misses the limits too. On 7 more (alcohols, oxides of nitrogen and C2H2), which are too few to judge, the two are off by 12.5% and 20.6%, or 16.1% and 19.5% with a rough value for SiMe4.", "The rates, and the cross sections away from the peak, aren't checked.", "On 240 measured photoelectron bands up to 20 eV, of 50 small closed-shell molecules with no metal (matched in order), G₀W₀ is off by a mean of 0.24 eV (1.6%) and at most 1.0 eV, which passes the limit of 3% that was set beforehand. On 58 measured first bands of closed shells, many with heavy atoms, G₀W₀ is off by a mean of 0.15 eV (1.3%) and at most 0.5 eV, which passes the limit of 3% that was set beforehand. Radicals' aren't checked.", "On 16 measured polarisabilities (of hydrides, halides, three metallocenes and OsO4), ωB97M-V is off by a mean of 0.31 Å³ (3.6%), which passes the limit of 6% that was set beforehand, as do its trends. It had no case like this one, so this counts as unchecked."], "vertical_ionisation_energy_eV": {"ωB97M-V": 7.78, "PBE0-D3(BJ)": 7.77, "r²SCAN-D4": 7.78, "B2GP-PLYP-D3(BJ)": 7.68, "CCSD(T)": 7.71}, "Hartree–Fock_orbitals_[binding_eV,kinetic_eV,electrons]": [[8.1, 12.8, 1, "moved to the ionisation energy"], [8.8, 10.3, 1], [10.0, 16.6, 1], [10.5, 15.9, 1], [10.9, 15.2, 2], [14.1, 17.4, 1], [14.5, 17.5, 1], [17.5, 10.9, 1], [20.8, 10.2, 1], [25.9, 10.9, 2]], "BEB_cross_section_Å²": {"8 eV": 0.0427, "10 eV": 0.643, "12 eV": 1.79, "15 eV": 3.53, "20 eV": 5.81, "30 eV": 8.27, "50 eV": 9.46, "70 eV": 9.18, "100 eV": 8.3, "200 eV": 5.94, "500 eV": 3.22, "1000 eV": 1.89}, "its_peak": {"eV": 52, "Å²": 9.47}, "BEB_rate_coefficient_for_Maxwellian_electrons_m³_per_s": {"kT = 2 eV": {"value": 8.7e-16, "with_the_methods'_highest_and_lowest_ionisation_energies": [8.7e-16, 9e-16]}, "kT = 3 eV": {"value": 5e-15, "with_the_methods'_highest_and_lowest_ionisation_energies": [5e-15, 5.2e-15]}, "kT = 5 eV": {"value": 2.4e-14, "with_the_methods'_highest_and_lowest_ionisation_energies": [2.4e-14, 2.4e-14]}, "kT = 10 eV": {"value": 9.2e-14, "with_the_methods'_highest_and_lowest_ionisation_energies": [9.2e-14, 9.3e-14]}}, "on_G₀W₀'s_levels": {"G₀W₀_levels_[binding_eV,kinetic_eV,electrons,make-up]": [[7.8, 12.8, 1, "75% Bi 6p, 24% S 3p"], [8.5, 10.5, 1, "94% Bi 6p"], [9.6, 16.4, 1, "90% S 3p"], [10.4, 15.6, 2, "70% S 3p, 24% Bi 6p"], [10.8, 16.0, 1, "64% S 3p, 27% Bi 6p"], [13.5, 17.7, 1, "56% S 3p, 23% H 1s"], [13.8, 17.7, 1, "55% S 3p, 24% H 1s"], [17.0, 10.6, 1, "77% Bi 6s"], [18.7, 10.6, 1, "76% Bi 6s"], [22.3, 10.8, 2, "66% S 3s"]], "BEB_cross_section_Å²": {"8 eV": 0.033, "10 eV": 0.732, "12 eV": 2.0, "15 eV": 3.85, "20 eV": 6.24, "30 eV": 8.89, "50 eV": 10.1, "70 eV": 9.75, "100 eV": 8.78, "200 eV": 6.25, "500 eV": 3.38, "1000 eV": 1.98}, "its_peak": {"eV": 51, "Å²": 10.1}, "BEB_rate_coefficient_for_Maxwellian_electrons_m³_per_s": {"kT = 2 eV": 9.6e-16, "kT = 3 eV": 5.5e-15, "kT = 5 eV": 2.6e-14, "kT = 10 eV": 9.9e-14}, "agreement": "Its first level, at 7.83 eV, is 1% above ωB97M-V's vertical ionisation energy without its spin–orbit shift. Its peak is 7% above that on Hartree–Fock's levels, and its rate at kT = 3 eV is 9% above theirs."}, "in_ωB97M-V": {"dipole_moment_D": 1.9, "mean_polarisability_Å³": 10.7}, "atoms_in_ωB97X-D3(BJ)_Å": "Bi 0.000 0.000 0.000; S -1.330 0.322 -2.065; H -0.411 1.081 -2.677", "run_times": ["ωB97X-D3(BJ) relaxations of a neutral species, with its vibrations, and its single points in four functionals and with spin–orbit coupling, and its ions at that structure, its Hartree–Fock orbitals and its dipole in small fields, in PySCF (3 atoms): 312 s on 4 vCPUs (AMD EPYC).", "ωB97X-D3(BJ) single points of a neutral and its cation, with the neutral's Hartree–Fock orbitals and G0W0 levels, in PySCF (3 atoms): 24 s on 4 vCPUs (AMD EPYC)."]}